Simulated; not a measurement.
{"formula": "In7Se10", "space_group": "R32", "property": "refractive index and optical absorption", "method": {"name": "r²SCAN+rVV10 by independent particles, moved to HSE06's gap, without excitons, local fields, phonons or spin–orbit coupling", "program": "dft", "known_error": "In our tests on 54 crystals with direct gaps over 1.2 eV, it missed the refractive index measured below the gap by 3% on average, while Abbe numbers were about a quarter too high, and absorption near the edge was often only half the measured."}, "notes": ["The onsets share the error of HSE06's gap. In our tests on 150 semiconductors to which it gave 1 to 4 eV, HSE06 missed the measured gap by 0.3 eV on average, and was up to about 1 eV too narrow in ionic ones.", "The remaining notes are on the crystal's structure and ground state.", "The gap in r²SCAN+rVV10 is typically 20 to 30% too narrow, by our tests."], "caution": "Some of these results are doubtful; see the notes after them.", "structure": {"cell": {"a": 13.913, "c": 17.938}, "sites": [["In", "6c", 0, 0, 0.0766], ["In", "18f", -0.0008, 0.5753, 0.7485], ["In", "18f", 0.0881, 0.8915, 0.2708], ["Se", "6c", 0, 0, 0.3336], ["Se", "9d", 0.3984, 0, 0], ["Se", "9e", 0.8357, 0, 0.5], ["Se", "18f", 0.031, 0.5689, 0.3966], ["Se", "18f", 0.0448, 0.1936, 0.132]], "relaxed_in": "r²SCAN+rVV10", "starting_structure": "a guess, made by putting other elements into another crystal's structure, and relaxing or resizing it with learned potentials"}, "values": {"refractive_index_at_long_wavelengths": 2.58, "electronic_permittivity": 6.64, "refractive_index_at_589_nm": 2.87, "refractive_index_at_589_nm_by_polarisation": {"across c": 2.84, "along c": 2.91}, "birefringence_at_long_wavelengths": 0.022, "birefringence_at_589_nm": 0.073, "abbe_number": null, "onset_of_direct_absorption_at_1_per_μm_eV": 2.2, "onset_above_band_gap_eV": 0.22, "onset_of_direct_absorption_at_10_per_μm_eV": 3.05, "direct_absorption_at_589_nm_per_μm": 0.51, "efficiency_of_an_ideal_solar_cell_0.5_μm_thick_by_direct_absorption_percent": 17.5}, "ground_state": {"method": "r²SCAN+rVV10", "program": "dft", "energy_above_hull_meV_per_atom": 10, "magnetic_order": "none"}, "notes_on_the_results": {"notes": ["Every transition is moved up by 0.50 eV, which makes the least direct gap 2.01 eV, as in HSE06. The band gap in HSE06 is 1.97 eV, and without phonons nothing is absorbed between the two.", "The transition across r²SCAN+rVV10's least direct gap, at Γ, is weak: its Kane energy 2|p|²/m is 0.90 eV, as a mean over polarisations (0.00 across c and 2.7 along c). The first transition at that point whose mean Kane energy is 1 eV or more lies 0.19 eV higher.", "Some polarisation reaches 1 per μm at 2.05 eV, and at 2.23 eV all of them do, a spread of 0.17 eV. By axis, it is first reached at 2.23 eV across c and 2.05 eV along c.", "Up to 9 eV, the mean ε₂, smoothed, has a peak of 11 at 4.7 eV.", "Light of 589 nm lies above the direct gap, so the index there is the real part of a complex one, which we haven't tested and which can change fast with the wavelength. The mean index rises by 0.2142 from 656 to 486 nm, for an Abbe number of 8.7, which doesn't count, since the crystal absorbs at or near those wavelengths.", "Sunlight (AM1.5G) offers 15.1 mA/cm² above the band gap of 1.97 eV, of which a film 500 nm thick on a mirror, with no reflection at its front, absorbs 11.4. With only the radiative loss of a perfect absorber with that gap, a film's efficiency would be 17.5%."]}, "run_times": {"this_property": ["HSE06 single point (34 atoms, 2×2×2 k-mesh): 32 s on 32 vCPUs (AMD EPYC).", "r²SCAN+rVV10 single point with independent-particle optics, 2 runs (34 atoms, 3×3×3 k-mesh): 63 s (1 k-point for the optics, 63 empty bands) and 43 min (175 empty bands) on 16 vCPUs (AMD EPYC).", "Together these used 12 vCPU-hours."]}}